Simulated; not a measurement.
{"formula": "Ba2ZnWO6", "space_group": "Fm-3m", "property": "an insulator's quasiparticle gap, as photoemission measures it", "method": {"name": "G₀W₀, starting from the crystal as relaxed in r²SCAN", "program": "dft", "settings": {"start": "PBE"}, "as_run": ["G₀W₀ from PBE, by the DFT code, on the structure that r²SCAN relaxed in the DFT code, with the screening's full dependence on frequency and without spin–orbit coupling or phonons."], "by_quantity": ["band gap, least direct gap: G₀W₀ from PBE"], "in_general": "One step of many-body perturbation theory corrects a starting functional's band edges for screened exchange and correlation. Excitons, phonons and spin–orbit coupling, which usually lower absorption edges, are left out. Started from r²SCAN it averaged 0.1 eV above 24 simple solids' measured gaps, and started from HSE06 0.3, scattering by 0.2. From r²SCAN, shallow filled d levels left gaps too narrow, by 1.4 eV in CuCl and 0.5 in ZnO, probably partly because our basis is incomplete. The DFT code calculates the quasiparticle levels. Our own scripts extrapolate them in plane waves and k-points, interpolate the corrections onto the crystal's denser bands, and for heavy atoms may estimate spin–orbit coupling from its effect in r²SCAN.", "caveats": ["One step of GW depends on its start. From PBE it usually leaves gaps too narrow, most with shallow filled d levels, or where it more than doubles PBE's gap."]}, "notes": ["G₀W₀ from PBE, by the DFT code, on the structure that r²SCAN relaxed in the DFT code, with the screening's full dependence on frequency and without spin–orbit coupling or phonons."], "structure": {"cell": {"a": 8.126}, "sites": [["Ba", "8c", 0.25, 0.25, 0.25], ["Zn", "4a", 0, 0, 0], ["W", "4b", 0.5, 0.5, 0.5], ["O", "24e", 0.2627, 0, 0]], "relaxed_in": "r²SCAN", "starting_structure": "a calculated one from the Materials Project"}, "values": {"band_gap_by_G₀W₀_from_PBE_in_eV": 4.63, "least_direct_gap_by_G₀W₀_from_PBE_in_eV": 4.69, "excess_of_the_least_direct_gap_over_the_band_gap_by_G₀W₀_from_PBE_in_eV": 0.06}, "notes_on_the_results": {"notes": ["Band gap by G₀W₀: 4.63 eV, indirect, from Γ to X. The least direct gap is 4.69 eV, at X. Other k-points, in another valley or along a flat band, lie so near an edge in energy that whether the gap is direct is too close to tell. Taken at face value, the valence band is 0.01 eV lower at a point near k = (0.71, 0, 0) than at Γ. In r²SCAN the valence-band top lies elsewhere, at a point near k = (0.44, 0.44, 0.05). G₀W₀ puts the band there 0.19 eV below its own top. Here k is in the reciprocal axes of the conventional cell.", "In PBE, G₀W₀'s two edge states lie 3.15 eV apart. With bare exact exchange in place of PBE's exchange and correlation they would lie 13.4 eV apart, so screening takes back 8.8 eV. The quasiparticles' weights Z are 0.74 at the top and 0.79 at the bottom.", "Convergence: 64 k-points, with the screening and the empty bands cut off at 100 eV, give an unconverged 4.43 eV. Extrapolating the mesh, from 16 and 64 points, changes that by 0.00 eV. Extrapolating the basis, by runs with harder PAW files and cutoffs of up to 400 eV on a coarser mesh, and by a remainder that is fitted to higher cutoffs in small cells, changes it by +0.21 eV. The numerical error is about ±0.06 eV, mostly from the basis."], "on_the_method": {"caveats": ["The numerical error is about ±0.06 eV, mostly from the basis."], "uncertainty_of_the_calculation": {"band gap": "0.06 eV"}}}, "run_times": {"this_calculation": ["G₀W₀@PBE quasiparticle energies with their ground state, 5 runs (10 atoms): from 12 s (4 k-points, 346 bands, 100 eV screening cutoff) to 2.8 min (4 k-points, 1,329 bands, 260 eV screening cutoff) on 4 vCPUs (Intel Xeon), summing to 6.6 min.", "G₀W₀@PBE quasiparticle energies with their ground state (10 atoms, 4 k-points, 2,489 bands, 400 eV screening cutoff): 4.1 min on 16 vCPUs (AMD EPYC).", "r²SCAN single point with band energies, 2 runs (10 atoms, 4×4×4 k-mesh): 4 s (bands at 4 k-points) and 4 s (bands at 1 k-point) on 4 vCPUs (Intel Xeon).", "r²SCAN+SOC single point with band energies (10 atoms, 4×4×4 k-mesh, with a search for the band edges over many further k-points): 15 s on 16 vCPUs (AMD EPYC).", "Together these used 96 vCPU-minutes."]}}